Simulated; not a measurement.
{"material": "amorphous Ti₄₇Si₃₁Nb₂₂ oxide", "family": "optical oxide films and glasses", "design": {"base": "Ti", "second": "Nb", "second_percent": 22, "third": "Si", "third_percent": 31, "fourth": null, "fourth_percent": 0}, "nominal_atomic_percent": {"Nb": 7.07, "O": 67.85, "Si": 9.97, "Ti": 15.11}, "method": "One cell of this glass, which learned potentials quenched from the melt and DFT then relaxed. One cell's values scatter about the glass's. Springs kept the hot anions from pairing. So fast a quench leaves more disorder than a real glass has, and the composition may really crystallise or unmix. VASP then calculated the cells in r²SCAN+rVV10 at one k-point, without spin. A learned potential proposes how the ions follow a strain or a field, and directions in which it slides are pinned. That can leave one cell's modulus a fifth too high. The moduli are Voigt's averages, an upper bound. Neighbours are counted within 1.32 times the cation's usual distance to its three nearest anions, and their means are over the cations. The mean bond length averages each kind of bond's median. The formation energy is from the elements' crystals and molecules, with no correction. The electrons' responses are plain r²SCAN's. The spectrum is of independent electrons on a finer mesh, with the empty bands raised by HSE06's shift. Tauc's line is fitted where α is 30,000 to 200,000 per cm, and no gap is given where it ends well below the cells' lowest transitions. The index is at 633 nm, from ε∞ in a finite field, with that spectrum's dispersion.", "check_against_measurements": {"summary": "Against measurements on dense films and bulk glasses of oxides and oxynitrides, this method's mean error, and its root-mean-square error in a change, were: density 1% low and 5% (45 cases); Young's modulus 18% low and 21% (29 cases); index 1% high and 3% (34 cases); dielectric constant κ 3% low and 37% (76 cases); Tauc gap 13% low and 23% (31 cases, and 1 with no value). Over amorphous materials of all sorts, they were 1% high and 2% for 50 bond lengths, and 1% high and 13% for 53 coordination numbers. No formation energy or thermal conductivity was compared.", "properties": {"density": {"bar": "met", "least_change_taken_as_resolved": "12%"}, "Young's modulus": {"bar": "missed, with an error in a change of 21% (23% among films), against a bar of 11% and 64% for predicting no change", "least_change_taken_as_resolved": "26%"}, "refractive index": {"bar": "missed, with an error in a change of 4.1% among films, against a bar of 3.5% and 19% for predicting no change", "least_change_taken_as_resolved": "7%"}, "dielectric constant κ": {"bar": "missed, with an error in a change of 37% (45% among films), against a bar of 15% and 90% for predicting no change", "least_change_taken_as_resolved": "57%"}, "Tauc gap": {"bar": "missed, with an error in a change of 23%, against a bar of 9% and 39% for predicting no change", "least_change_taken_as_resolved": "26%"}, "mean bond length": {"bar": "missed, with an error in a change of 2.7% among films, against a bar of 2% and 22% for predicting no change", "least_change_taken_as_resolved": "4%"}, "mean coordination number": {"bar": "missed, with an error in a change of 13% (15% among films), against a bar of 10% and 69% for predicting no change", "least_change_taken_as_resolved": "17%"}}}, "atoms_in_the_cell": {"Nb": 8, "O": 70, "Si": 10, "Ti": 15}, "density_g_per_cm3": 3.551, "youngs_modulus_gpa": 91.361, "mean_coordination": 4.97, "mean_bond_length_angstrom": 1.85, "formation_energy_ev_per_atom": -3.064, "static_dielectric_constant": 15.684, "refractive_index": 2.047, "tauc_gap_ev": 4.225, "bulk_modulus_gpa": 68.904, "shear_modulus_gpa": 35.715, "electronic_dielectric_constant": 3.992, "hse06_gap_between_levels_at_gamma_ev": 4.121, "failures": [], "structure_from_the_learned_potential": {"cubic_cell_side_angstrom": 11.089, "positions_angstrom": {"Nb": [[7.765, 7.72, 3.852], [9.034, 6.759, 0.966], [2.11, 4.999, 3.849], [8.564, 10.791, 8.512], [10.426, 10.655, 2.924], [3.377, 0.346, 9.567], [3.719, 8.906, 7.76], [11.058, 3.909, 6.387]], "O": [[9.231, 3.788, 4.241], [1.937, 7.031, 3.549], [6.97, 10.711, 0.693], [8.911, 0.653, 2.019], [10.842, 3.251, 2.203], [9.224, 10.693, 10.515], [10.292, 1.761, 0.013], [7.803, 1.311, 9.434], [5.484, 8.183, 7.924], [1.38, 5.105, 6.92], [3.247, 6.762, 7.398], [4.544, 2.373, 4.647], [5.714, 1.804, 7.019], [9.745, 5.252, 6.313], [2.662, 4.257, 2.333], [5.969, 3.412, 9.065], [1.203, 3.688, 4.794], [7.56, 3.599, 6.225], [3.52, 5.251, 5.123], [5.571, 5.953, 6.53], [6.645, 3.655, 3.718], [7.639, 2.898, 0.418], [2.187, 8.234, 1.138], [0.292, 0.772, 3.96], [6.414, 1.078, 3.194], [0.013, 5.559, 3.576], [10.907, 4.268, 10.828], [7.592, 5.901, 4.533], [0.21, 9.111, 3.622], [8.391, 3.873, 8.908], [8.713, 9.884, 3.581], [10.8, 7.037, 0.532], [4.948, 10.95, 5.093], [3.757, 3.83, 10.39], [5.756, 8.378, 0.108], [3.922, 4.289, 7.647], [5.947, 5.408, 0.014], [8.096, 0.752, 7.086], [3.616, 9.54, 9.663], [3.84, 10.791, 7.542], [1.594, 0.505, 9.769], [10.531, 6.422, 8.481], [10.898, 3.619, 8.237], [9.441, 7.472, 2.856], [0.318, 7.394, 6.116], [1.652, 2.454, 0.661], [2.345, 1.24, 5.764], [10.864, 2.015, 6.161], [10.508, 0.17, 8.54], [9.244, 7.811, 5.185], [8.535, 5.679, 10.54], [4.808, 2.797, 2.023], [7.799, 6.988, 7.419], [0.471, 10.549, 6.186], [0.181, 10.57, 1.264], [7.131, 6.897, 2.099], [3.69, 1.974, 8.517], [7.162, 9.708, 9.302], [3.859, 8.713, 5.857], [9.053, 5.081, 1.936], [1.769, 6.682, 9.628], [1.748, 8.685, 7.8], [6.468, 8.188, 5.428], [8.32, 8.41, 0.286], [3.605, 9.128, 3.207], [6.421, 9.158, 3.178], [0.388, 9.261, 9.895], [9.557, 9.064, 7.681], [3.983, 1.19, 0.02], [4.146, 6.797, 2.114]], "Si": [[0.79, 0.918, 5.542], [7.051, 9.307, 10.87], [5.575, 2.488, 3.407], [4.018, 5.533, 6.643], [2.943, 7.842, 2.509], [6.338, 7.334, 6.843], [7.721, 4.268, 4.754], [0.137, 2.971, 0.648], [4.325, 3.404, 8.922], [10.046, 4.412, 2.986]], "Ti": [[8.394, 1.241, 0.162], [0.158, 9.743, 7.752], [7.188, 4.229, 10.357], [7.216, 2.43, 7.624], [10.949, 7.471, 4.263], [11.046, 10.992, 10.549], [1.14, 7.846, 10.806], [9.54, 7.031, 6.941], [4.192, 1.216, 6.037], [1.365, 6.704, 7.776], [3.437, 2.875, 0.815], [9.981, 4.748, 9.334], [7.319, 10.781, 2.589], [5.624, 6.833, 1.055], [4.887, 9.294, 4.51]]}}, "structure_relaxed_by_dft": {"cubic_cell_side_angstrom": 11.02, "positions_angstrom": {"Nb": [[7.712, 7.695, 3.846], [9.01, 6.709, 0.951], [2.084, 4.928, 3.854], [8.511, 10.707, 8.445], [10.365, 10.635, 2.89], [3.393, 0.314, 9.545], [3.707, 8.806, 7.762], [10.928, 3.927, 6.169]], "O": [[9.199, 3.741, 4.263], [1.89, 6.99, 3.576], [6.918, 10.635, 0.697], [8.846, 0.684, 2.008], [10.742, 3.2, 2.167], [9.144, 10.624, 10.418], [10.221, 1.738, 10.985], [7.688, 1.293, 9.372], [5.438, 8.05, 7.952], [1.301, 5.268, 6.413], [3.219, 6.681, 7.308], [4.472, 2.372, 4.664], [5.712, 1.789, 6.983], [9.62, 5.298, 6.251], [2.601, 4.287, 2.278], [5.939, 3.455, 8.986], [1.171, 3.506, 4.651], [7.54, 3.608, 6.235], [3.58, 5.15, 5.02], [5.558, 5.854, 6.5], [6.609, 3.639, 3.733], [7.604, 2.903, 0.42], [2.199, 8.13, 1.137], [0.319, 0.819, 3.915], [6.341, 1.078, 3.215], [11.01, 5.495, 3.618], [10.9, 4.223, 10.719], [7.546, 5.884, 4.509], [0.228, 9.09, 3.609], [8.434, 3.783, 8.84], [8.666, 9.813, 3.533], [10.787, 6.92, 0.541], [4.893, 10.898, 5.128], [3.7, 3.829, 10.315], [5.707, 8.304, 0.132], [3.813, 4.217, 7.565], [5.934, 5.345, 0.056], [8.101, 0.771, 7.015], [3.576, 9.435, 9.668], [3.857, 10.686, 7.55], [1.603, 0.494, 9.711], [10.488, 6.425, 8.424], [0.015, 3.768, 8.047], [9.423, 7.432, 2.841], [0.256, 7.58, 6.19], [1.65, 2.379, 0.674], [2.291, 1.248, 5.844], [10.711, 2.014, 6.138], [10.462, 0.11, 8.447], [9.173, 7.805, 5.159], [8.528, 5.644, 10.428], [4.773, 2.825, 2.041], [7.725, 6.901, 7.468], [0.422, 10.477, 6.088], [0.174, 10.494, 1.242], [7.116, 6.883, 2.09], [3.711, 1.926, 8.46], [7.078, 9.652, 9.235], [3.834, 8.636, 5.858], [8.962, 5.037, 1.936], [1.8, 6.601, 9.51], [1.745, 8.617, 7.794], [6.428, 8.138, 5.443], [8.288, 8.347, 0.259], [3.538, 9.117, 3.228], [6.366, 9.114, 3.184], [0.36, 9.144, 9.841], [9.397, 9.013, 7.624], [3.983, 1.198, 0.048], [4.154, 6.761, 2.219]], "Si": [[0.75, 0.953, 5.517], [6.996, 9.233, 10.8], [5.515, 2.492, 3.434], [3.999, 5.451, 6.557], [2.917, 7.798, 2.544], [6.293, 7.246, 6.839], [7.68, 4.261, 4.765], [0.146, 2.924, 0.624], [4.291, 3.387, 8.861], [9.975, 4.364, 2.966]], "Ti": [[8.334, 1.241, 0.147], [0.133, 9.596, 7.6], [7.178, 4.224, 10.283], [7.215, 2.405, 7.601], [10.877, 7.467, 4.228], [10.995, 10.88, 10.436], [1.178, 7.738, 10.708], [9.436, 7.027, 6.932], [4.143, 1.24, 6.091], [1.338, 6.668, 7.63], [3.411, 2.875, 0.823], [9.987, 4.703, 9.218], [7.258, 10.727, 2.587], [5.585, 6.773, 1.093], [4.84, 9.266, 4.519]]}}, "run_times": ["melt and quench on the learned potential PET-MAD-S 1.6, 6 runs (96 to 103 atoms): 5,073 to 10,421 s each on 4 vCPUs (AMD EPYC).", "r²SCAN+rVV10 relaxation in VASP, 6 runs (96 to 103 atoms): 429 to 1,678 s each on 16 vCPUs (AMD EPYC, Intel Xeon).", "r²SCAN response to a field in VASP, 4 runs (96 to 103 atoms): 1,377 to 2,047 s each on 16 vCPUs (AMD EPYC, Intel Xeon).", "r²SCAN+rVV10 force constants in VASP, 4 runs (96 to 103 atoms): 574 to 1,496 s each on 16 vCPUs (AMD EPYC).", "r²SCAN+rVV10 elastic constants in VASP, 6 runs (96 to 103 atoms): 816 to 1,555 s each on 16 vCPUs (AMD EPYC, Intel Xeon).", "HSE06 levels in VASP, 4 runs (96 to 103 atoms): 177 to 334 s each on 16 vCPUs (AMD EPYC, Intel Xeon).", "r²SCAN optical spectrum in VASP, 4 runs (96 to 103 atoms): 517 to 1,732 s each on 16 vCPUs (AMD EPYC, Intel Xeon).", "r²SCAN response to a field in VASP (again, by damped steps, as the Born charges had missed their sum rule), 2 runs (99 to 103 atoms): 2,330 to 3,014 s each on 16 vCPUs (AMD EPYC, Intel Xeon)."]}